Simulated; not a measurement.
{"material": "amorphous Zr₇₆La₁₆Hf₈ oxide", "nominal_atomic_percent": {"Hf": 2.74, "La": 5.48, "O": 65.75, "Zr": 26.03}, "how_its_cells_were_made": "The learned potential PET-MAD-S 1.6 cooled 6 melts of about 101 atoms (starting temperature 3600 to 4300 K) at 81 to 240 K/ps, with its pressure corrected to DFT's, to 45% of their starting temperature, and then to 300 K in a few ps. VASP, in r²SCAN+rVV10 without spin, then relaxed each glass's atoms and volume at 0 K. Springs kept the hot anions from pairing. So fast a quench leaves more disorder than a real glass has, and the composition may really crystallise or unmix.", "cell": "Number 2 of 6. One cell's values scatter about the glass's.", "atoms_in_the_cell": {"Hf": 2, "La": 6, "O": 67, "Zr": 27}, "structure": {"method": "A learned potential's quench, last relaxed in r²SCAN+rVV10 by our DFT code.", "cubic_cell_side_angstrom": 10.981, "positions_angstrom": {"Hf": [[10.14, 0.15, 9.85], [6.64, 9.15, 9.66]], "La": [[9.99, 3.66, 10.67], [1.24, 10.82, 5.15], [8.34, 10.97, 5.62], [4.56, 5.29, 6.65], [10.13, 2.23, 3.12], [4.99, 10.32, 3.55]], "O": [[9.25, 4.14, 8.3], [1.33, 9.28, 6.95], [7.82, 2.84, 3.98], [3.6, 1.45, 8.62], [10.82, 6.41, 1.67], [4.88, 7.55, 6.88], [6.76, 6.4, 4.66], [2.34, 5.26, 10.53], [5.61, 3.94, 3.47], [7.99, 10.67, 10.3], [10.83, 6.48, 7.29], [6.64, 5.95, 1.86], [3.21, 4.04, 2.13], [6.0, 0.65, 5.43], [9.69, 3.94, 5.68], [6.54, 9.75, 7.64], [2.45, 7.39, 9.04], [8.32, 1.94, 7.09], [10.5, 1.92, 9.15], [8.86, 8.15, 2.48], [1.13, 10.78, 10.19], [5.3, 10.72, 10.17], [8.81, 3.78, 1.71], [5.55, 2.94, 0.49], [8.44, 5.74, 10.42], [3.06, 0.11, 1.21], [5.1, 7.91, 10.39], [7.66, 8.09, 0.19], [6.66, 9.65, 2.18], [4.79, 7.85, 2.86], [4.21, 1.56, 3.21], [10.33, 9.13, 5.23], [8.72, 7.87, 6.86], [0.81, 4.02, 3.96], [2.33, 6.34, 6.7], [10.82, 5.81, 9.8], [7.88, 2.73, 10.0], [10.27, 9.34, 0.67], [1.22, 0.84, 2.82], [0.79, 3.29, 1.43], [3.71, 9.9, 8.31], [7.05, 7.3, 8.75], [10.28, 1.28, 5.31], [1.17, 8.99, 3.08], [3.3, 9.14, 5.07], [3.8, 5.97, 4.38], [5.79, 4.68, 9.21], [1.09, 1.3, 7.02], [9.57, 6.18, 4.6], [9.78, 10.54, 7.87], [2.96, 2.23, 10.87], [6.24, 3.56, 6.14], [4.65, 5.6, 0.42], [2.32, 8.84, 0.47], [2.74, 6.58, 1.96], [6.07, 1.73, 8.48], [9.13, 10.92, 3.3], [9.84, 8.09, 9.29], [6.83, 8.98, 4.77], [10.01, 0.87, 0.8], [7.52, 5.48, 6.99], [3.2, 4.2, 8.39], [7.28, 1.23, 1.54], [3.66, 1.03, 6.07], [3.48, 3.49, 5.64], [0.91, 3.95, 7.18], [1.11, 6.6, 4.13]], "Zr": [[6.91, 7.73, 2.97], [3.02, 8.3, 7.26], [1.48, 5.61, 8.57], [6.83, 7.76, 6.4], [7.87, 4.65, 5.08], [10.45, 8.73, 7.39], [4.0, 3.94, 10.31], [3.14, 0.13, 10.1], [6.57, 1.36, 10.55], [2.6, 2.5, 7.21], [4.64, 5.49, 2.59], [0.31, 5.25, 5.53], [7.31, 3.39, 8.1], [5.0, 2.41, 4.89], [9.68, 7.34, 0.22], [10.28, 2.42, 7.1], [10.42, 7.81, 3.7], [5.06, 0.28, 7.47], [1.29, 5.05, 2.28], [3.22, 7.2, 10.94], [7.02, 3.17, 2.09], [2.64, 2.07, 1.89], [8.52, 10.34, 1.58], [6.46, 6.26, 10.57], [2.86, 7.64, 3.79], [1.1, 10.19, 1.38], [9.01, 6.21, 8.36]]}}, "density": {"method": "The volume that VASP's r²SCAN+rVV10 gave after the learned potential's quench.", "known_error": "It was 4% from the measured density (root mean square) in 45 oxide glasses and dense films.", "g_per_cm3": 5.93}, "thermal_conductivity": {"method": "Calculated by the harmonic theory of Allen and Feldman, in r²SCAN+rVV10 without spin, by our plane-wave PAW DFT code. That relaxed the cell's atoms again at its volume, to 0.003 eV/Å, and found its force constants by perturbation theory, at 500 eV and Γ. They were interpolated to 4×4×4 wavevectors, with the long-ranged forces of the Born charges. A mode's diffusivity sums its couplings to the others by the heat flux, and we gave that sum's delta function a Gaussian's standard deviation of 1.1 meV, which is four spacings of the lower half of the modes. The modes have Bose–Einstein statistics, and the structure is frozen at every temperature. Anharmonicity, the long free paths of sound waves, any electrons' heat and a film's interfaces are left out.", "known_error": "It usually reads low, and it failed its check on films. For about 55 bulk oxide glasses at room temperature, it gave a median 0.8 of the measured value, and 0.65 to 1.1 for eight in ten. About a quarter of those were measured as diffusivities, which we multiplied by our own heat capacities. For 19 oxide and nitride films the median was 0.8 too, but that range was 0.5 to 1.6, and it predicted the changes between one laboratory's films no better than assuming none. In–Zn and In–Ga–Zn oxides read 0.45 to 0.75, and no oxide of Hf or Zr could be checked. Other temperatures are nearly unchecked, and the cold values can be much lower still, as Si₃N₄'s was at 100 K.", "cautions": ["Some of these results are doubtful; see the notes after them."], "at_300_k_w_per_m_k": 0.97, "along_x_y_and_z_at_300_k_w_per_m_k": [1.02, 0.962, 0.924], "by_temperature_w_per_m_k": {"100 K": 0.473, "150 K": 0.67, "200 K": 0.808, "250 K": 0.904, "300 K": 0.97, "400 K": 1.05, "500 K": 1.09, "600 K": 1.12}, "notes_on_the_results": {"cautions": ["In this cell, some interpolated modes away from Γ are imaginary, and are left out."]}}, "dielectric_response": {"method": "Perturbation theory in r²SCAN+rVV10 by our DFT code, on a shifted 2×2×2 mesh, with the ions' part from the harmonic modes at Γ. One soft mode can dominate that part in a cell.", "known_error": "These weren't themselves checked against measurements. In 356 oxide cells both constants were a median 2% above those of a method in VASP, whose static constant erred by about 25% against measured oxides. That one was 1.6 to 1.8 times too high for five of nine films with much La or Zr, and only 0.4 to 0.6 of the four highest measured constants, those of Nb₂O₅, SrTa₂O₆, LaLuO₃ and a bismuth borate.", "electronic_dielectric_constant": 4.65, "static_dielectric_constant": 25.8, "mean_born_charges_e": {"Hf": 5.1, "La": 4.33, "O": -2.6, "Zr": 5.1}}, "notes_on_the_results": {"remarks": ["1 of the 6 melts showed Bragg peaks at first, and ended amorphous only when cooled again, faster."]}, "run_times": ["r²SCAN+rVV10 relaxation, perturbation theory with a field and Allen–Feldman sums in our DFT code (102 atoms): 652 s on 16 vCPUs (AMD EPYC)."]}